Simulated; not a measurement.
{"formula": "Ge4Se9", "space_group": "Pca2_1", "property": "point defect", "of": {"defect": "S on Se's site", "site": ["Se", "4a", 0.1774, 0.5366, 0.8083]}, "method": {"name": "r²SCAN+rVV10 supercell at one k-point, searched from several starting structures in PBEsol, corrected for its size, and set against HSE06's band edges, with the energies of the states that are stable or nearly so from a larger supercell of 208 atoms", "program": "VASP 6.6.1, with our DFT code for the band edges and the permittivity, and pydefect 0.10.1 for the correction", "known_error": "This sort of defect wasn't checked systematically, but donors' levels deeper than 0.1 eV were 0.4 eV from measured ones on average, and anion vacancies' 0.6 eV; formation energies were 0.5 eV off for Schottky and Frenkel pairs, nearly all in halides, and a like calculation of neutral oxygen vacancies was 0.8 eV off; those tests had no larger supercell."}, "notes": ["An electron that might trap itself beside it wasn't sought. Only the nearest neighbours are listed, so longer bonds may be left out. An element's sites are numbered in the order in which the structure lists them.", "The remaining notes are on the crystal's structure and ground state.", "The gap in r²SCAN+rVV10 is typically 20 to 30% too narrow, by our tests."], "caution": "Some of these results are doubtful; see the notes after them.", "structure": {"cell": {"a": 17.842, "b": 7.03, "c": 12.094}, "sites": [["Ge", "4a", 0.0418, 0.1752, 0], ["Ge", "4a", 0.145, 0.6793, 0.498], ["Ge", "4a", 0.1691, 0.8101, 0.9217], ["Ge", "4a", 0.2261, 0.308, 0.934], ["Se", "4a", 0.0082, 0.329, 0.8312], ["Se", "4a", 0.0436, 0.8386, 0.9793], ["Se", "4a", 0.0525, 0.7569, 0.6317], ["Se", "4a", 0.1093, 0.8286, 0.3295], ["Se", "4a", 0.149, 0.2954, 0.0922], ["Se", "4a", 0.1466, 0.341, 0.4809], ["Se", "4a", 0.1774, 0.5366, 0.8083], ["Se", "4a", 0.2157, 0.0538, 0.8058], ["Se", "4a", 0.2432, 0.7878, 0.0811]], "relaxed_in": "r²SCAN+rVV10", "starting_structure": "a measured one from the Crystallography Open Database"}, "values": {"host_band_gap_eV": 2.27, "stable_charges": [0], "transition_levels": [], "formation_energy_with_fermi_level_at_valence_band_top_eV": {"+2": 0.94, "0": -0.02}, "formation_energy_with_fermi_level_in_mid_gap_eV": -0.02, "growth_for_these_energies": {"favours_the_defect": "most", "chemical_potentials_from_elements_at_0_K_eV": {"S": -0.15, "Se": 0.0}, "in_equilibrium_with": ["the phases into which the crystal would decompose, in its place", "elemental Se", "solid GeS₂ from the Materials Project"]}}, "ground_state": {"method": "r²SCAN+rVV10", "program": "our DFT code", "energy_above_hull_meV_per_atom": 6, "magnetic_order": "none"}, "notes_on_the_results": {"notes": ["Charges from +2 to −2 were calculated, in a supercell of 104 atoms whose images lie 14.0 Å apart. There, at one mean-value k-point, away from Γ, VASP relaxed 69 defect structures with PBEsol, and then, with r²SCAN+rVV10, the best at each charge that the defect held. A relaxation stops, often at its first step in the second functional, once it is predicted to gain under 4 meV more in the first or 8 meV in the second, and that gain is counted. One that runs out of steps may have up to 50 meV left. The size correction (after Kumagai and Oba) uses a static permittivity taken as 5.4 to 10.0 by axis. In our DFT code's perturbation theory with r²SCAN a polar vibration is too near zero in frequency to fix the permittivity, and that vibration is taken as real and very soft. Each of three sites of Se had its own search through the charges. The numbers here are for the site Se7, on which the defect costs least in r²SCAN+rVV10, to within 0.1 eV, in mid-gap. Of the nine sites that Se has, only three were calculated.", "Aligned by the mean electrostatic potential, HSE06's valence-band top lies 0.30 eV below r²SCAN+rVV10's, and its conduction-band bottom 0.29 eV above r²SCAN+rVV10's, whose gap is 1.69 eV with the supercell's settings. Unless it is said below, a deep level stays put while those edges move, so its depth changes by that edge's shift.", "With r²SCAN+rVV10, VASP also relaxed the states that are stable or nearly so in a larger supercell, of 208 atoms whose images lie 18.5 Å apart, and corrected them likewise. That changed their energies by −0.01 eV at 0. The results include those changes, while the structures and any other state's energy are the first cell's. Counting from the valence-band top, the first cell alone gave no level in the gap.", "The defect is neutral at every Fermi level, with no level in the gap. No positive state was found to be stable in the gap (though the crossing (+2/0) lies only 0.48 eV inside the valence band).", "At a charge of 0, it has 2 Ge at 2.25 Å, where Se had 2 Ge at 2.37 Å.", "These energies put the crystal 6 meV per atom above its competing phases of other formulas, which is within the functional's error, so it is taken as level with them, which narrows the chemical potentials' range or fixes them.", "The levels on the other sites are only for information, and are from r²SCAN+rVV10's energies in the first supercell, counted from HSE06's valence-band top. On Se5 it costs 0.05 eV more in mid-gap, and has no level in the gap. On Se6 it costs 0.09 eV more in mid-gap, and has no level in the gap.", "With the Fermi level at the valence-band top, the formation energy is 1.49 eV at a charge of +1. By these runs that charge is never stable, and in a larger cell the defect may not keep it.", "When neutral it costs about nothing, so it mixes freely with the host."]}, "run_times": {"this_property": ["Our DFT code, r²SCAN single point (52 atoms, 8 k-points): 72 s on 4 vCPUs (AMD EPYC).", "Our DFT code, r²SCAN single point (52 atoms, 36 k-points): 72 s on 16 vCPUs (AMD EPYC).", "Our DFT code, r²SCAN single point with band energies, 3 runs (52 atoms): from 37 s (8 k-points, bands at 4 k-points) to 88 s (8 k-points, bands at 27 k-points) on 16 vCPUs (AMD EPYC), summing to 2.9 min.", "Our DFT code, HSE06 single point (52 atoms, 4 k-points): 8.1 min on 32 vCPUs (AMD EPYC).", "Our DFT code, r²SCAN DFPT Γ-point phonons, permittivity and Born charges with their ground state (52 atoms, 12 k-points, further k-points of its own for the field's response): 16 min on 16 vCPUs (AMD EPYC).", "pydefect, finite-size charge corrections, 68 runs: 2 to 4 s each on 4 vCPUs, summing to 2.9 min.", "Its runs, timed or not, include those on the perfect crystal, and any on an element, but not those behind its hull of competing phases."]}}